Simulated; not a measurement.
{"formula": "CsBiHgBr6", "space_group": "P312", "property": "spin–orbit splittings at the band edges", "method": {"name": "r²SCAN with spin–orbit coupling", "program": "dft", "known_error": "In our tests on 11 semiconductors with no atom heavier than tellurium, r²SCAN's split-off energies were typically 5% under the measured ones (in Carrier and Wei, arXiv:cond-mat/0403409), while its gaps are usually too narrow, and its spin splittings have had only one test against measurement (Sakano et al., arXiv:1205.3005)."}, "notes": ["The bands, and so the gap, were made self-consistent with spin–orbit coupling, with no atom moved.", "Coordinates of k are in the reciprocal axes of the conventional cell.", "The remaining notes are on the crystal's structure and ground state.", "With spin–orbit coupling a gap in r²SCAN+rVV10 is usually too narrow, so it needn't be nearer the real one than the gap without."], "caution": "The crystal's structure or ground state is in some doubt; see the notes after the results.", "values": {"r²SCAN_gap_without_the_coupling_eV": 2.89, "r²SCAN_gap_with_the_coupling_eV": 2.73, "valence_top_at": "H", "conduction_bottom_at": "near k = (0.33, 0.33, 0.25)", "valence_spin_splitting_meV": 89, "conduction_spin_splitting_meV": 330}, "structure": {"cell": {"a": 7.339, "c": 7.806}, "sites": [["Cs", "1a", 0, 0, 0], ["Bi", "1d", "1/3", "2/3", 0.5], ["Hg", "1f", "2/3", "1/3", 0.5], ["Br", "6l", 0.3795, 0.0054, 0.7138]], "relaxed_in": "r²SCAN+rVV10", "starting_structure": "a calculated one from the Alexandria database"}, "ground_state": {"method": "r²SCAN+rVV10", "program": "dft", "energy_above_hull_meV_per_atom": 58, "magnetic_order": "none"}, "notes_on_the_results": {"notes": ["Without the coupling, neither edge is a threefold level that lies clear of the other bands, so no split-off energy is given.", "Spins at the valence edge: the band's two branches lie 89 meV apart, with their spins along [0 0 1]. The edge is a valley away from the k-points at which time reversal makes them meet, so it has no linear coefficient. Of such points the band comes nearest to the edge at M, 56 meV lower, near which its branches part by 2αk, with α of 0.16 eV Å roughly across [0 1 3] and next to nothing along it.", "Spins at the conduction edge: the band's two branches lie 328 meV apart, with their spins along [0 0 1]. The edge is a valley away from the k-points at which time reversal makes them meet, so it has no linear coefficient.", "The remaining notes are on the crystal's structure and ground state.", "Spin–orbit coupling narrows the gap in r²SCAN+rVV10 little, if at all. In our tests on such compounds of Pb, Bi or Po, that gap was typically 20 to 30% narrower than HSE06's, which may itself be too wide."]}, "run_times": {"this_property": ["r²SCAN single point, 2 runs (9 atoms): 10 s (3×3×3 k-mesh) and 17 s (5×5×5 k-mesh) on 4 vCPUs (Intel Xeon).", "r²SCAN single point with band energies, 3 runs (9 atoms, 3×3×3 k-mesh): from 13 s (bands at 7 k-points) to 22 s (bands at 34 k-points) on 4 vCPUs (Intel Xeon), summing to 55 s.", "r²SCAN+SOC single point with band energies (9 atoms, 3×3×3 k-mesh, with a search for the band edges over many further k-points): 33 s on 16 vCPUs (Intel Xeon).", "Together these used 14 vCPU-minutes."]}}